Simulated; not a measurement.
{"property": "core-level binding energies and their shifts (XPS)", "surface": "bare Pt(111)", "species": "What this step leaves on the surface.", "step": "Dissociative adsorption, on bare Pt(111): ZnEt₂ dissociates at its bond to Et", "equation": "ZnEt₂ → ZnEt* + Et*", "notation": "A star marks what is bound to the surface. Et is ethyl.", "molecules": ["ZnEt₂, diethylzinc (DEZ)"], "structure_from": "r²SCAN+rVV10 in our DFT code relaxed it, after a search with a learned potential. In that functional the step's energy is -3.34 eV, where a negative one is downhill. That doesn't show that the step occurs, and the product may have lower forms.", "series": ["Core levels after a step on several surfaces: ZnEt₂ dissociates at its bond to Et, changing the surface", "Core levels after a step on bare Pt(111): ZnEt₂ loses one Et after another, the first as it arrives from the gas, changing the number of ligands already lost"], "slab": "The slab was cut from the bulk crystal, with 4 atomic layers. The lowest 2 are held at the bulk's places. Here its cell has 64 Pt, Zn, 4 C and 10 H in all, on 1.07 nm², which makes 0.94 of the added species per nm².", "definition": "A binding energy is the energy that takes one electron out of that atom's core shell, with the other electrons relaxed and the nuclei held, as in the main line of an X-ray photoelectron spectrum (XPS). It counts from the Fermi level. For a shift from a gas, the clean face's work function is added. A shift is this line less the other, so that a positive one is a higher binding energy. Its initial-state part is the change in the depth of the shell's Kohn–Sham level without a hole, and its final-state part is the rest, which is negative where the hole is better screened. Satellites, multiplets and vibrations are left out.", "method": "Plane-wave PAW DFT in VASP 6.6.1, in r²SCAN, RPBE and PBEsol, all on that one structure, with a cutoff of 450 eV, real-space projectors, Gaussian smearing of 0.15 eV, a Γ-centred 3×3 mesh, and the Coulomb kernel cut off across the vacuum. The PAW files are Pt, Zn, C and H. Each energy is the difference of two self-consistent total energies, with and without the hole (ΔSCF). The hole is spherical and has no spin, and the rest of the core is frozen. The runs have no spin. The electron goes to the Fermi level. Our own classical correction, for a charge and its mirror image with the calculated dipole, takes out the repulsion of the hole's periodic images. Charges are Bader's, from critic2, and count the hole's own. They're only a rough guide to a shift, since a hole makes its atom's basin swell, and the border between two atoms of one element moves easily. So a species' gain of Bader electrons overstates what the hole draws from the slab, most of all where its atom is bonded to the surface. A bond here is a distance within about 0.4 Å of the sum of two covalent radii.", "scale": "The calculation gives only differences, so each functional is made to match one measured line of each element, which no shift depends on: Zn 2p3/2 at 1021.8 eV from the Fermi level in zinc (as given by the X-Ray Data Booklet); C 1s at 290.84 eV in CH4 gas (as given by Wang and Chong, 2025); Pt 4f7/2 at 71.07 eV from the Fermi level in platinum (as given by NIST Technical Note 1289).", "known_errors": "Our lab check was on faces of metals, clean and with atoms or small molecules. r²SCAN missed 19 measured shifts of the substrate's own top atoms by 0.07 eV on average, or 20% of their mean size (RPBE by 0.06 eV and PBEsol by 0.06 eV), and by 0.1 at most, and had the right sign in 15 of the 15 of 0.2 eV or more. It missed 34 binding energies by 0.20 eV on average, or 0.05% (RPBE by 0.26 eV and PBEsol by 0.27 eV), and by 0.7 at most. In a change of those from one species or surface to another it missed by 0.29 eV, or 23% of the changes' mean size. That met our own marks. It had no case like this one, with such a species on this sort of substrate, so these values' errors may be larger. The scale of Zn is set in a metallic crystal, and carries over to other materials less well. On such scales r²SCAN's binding energies of gases were off from measurements by -0.1 to +0.1 eV for Sn, -1.2 to -0.3 eV for Ti, -1.1 to -0.3 eV for Cr, +0.3 to +0.4 eV for Fe and +0.2 to +0.9 eV for Co (at most 0.3%), and no other element was tested. A distance between such a line and another element's has that error too, and shifts between like compounds should be surer. On the molecules by which we chose the PAW files, r²SCAN's shifts differed on average from those of all-electron PySCF, whose whole core relaxes, by 0.14 eV for Zn (6%; 3 molecules; 0.29 eV in the final-state part alone), 0.05 eV for C (1%; 10 molecules; 0.03 eV in the final-state part alone) and 0.03 eV for Pt (2%; 3 molecules; 0.05 eV in the final-state part alone). In tests on Al, Cu or Ru, a line moved by 0.02 eV on average and 0.07 at most with the holes twice as far apart, at the same coverage (6 holes, in PBEsol); by 0.01 eV on average and 0.02 at most with a finer k-mesh (6 holes, in PBEsol); by 0.04 eV on average and 0.14 at most with a cutoff of 600 eV and exact projectors (6 holes, in r²SCAN). At the top of a tall species the holes' distance moved one by 0.11 eV. No thicker slab of a metal was tested. No shift of a surface species from a free molecule was checked against measurements, and such a one also has the error of the face's vacuum level. The lines are for this coverage, and include the field of the species in the other cells. In three PBEsol tests outside metals, a quarter of the coverage moved a line by 0.14 to 0.37 eV, or 14 to 27% of the species' change to the vacuum level. A line also depends on its structure: bonds 0.02 Å shorter moved one molecule's Hf 4f by 0.22 eV.", "doubts_on_the_structure": ["The program warned of the electronic state or energy of the lowest product (unconfirmed nonmagnetic state)."], "substrate": {"about": "Its own lines are of a hole in a supercell of 64 atoms of the bulk crystal, at the slab's calculated lattice. The scales' crystals have lattices of their own, so even a pure metal's line can differ a little from the one that sets its scale.", "binding_energy_eV": {"Pt 4f7/2": {"r²SCAN": 71.06, "RPBE": 71.06, "PBEsol": 71.06}}, "clean_face's_work_function_eV": {"r²SCAN": 5.79, "RPBE": 5.53, "PBEsol": 5.84}, "work_function_with_the_species_in_r²SCAN_eV": 5.12}, "lines": [{"line": "Zn 2p3/2", "atom": "Zn1", "which_is": "Zn in C2H5Zn, bonded to C, and to 3 Pt of the surface", "atoms_like_it_with_itself": 1, "bond_lengths_ang": {"C": [1.95], "surface Pt": [2.54, 2.57, 2.58]}, "height_over_the_clean_face's_outermost_heavy_atom_ang": 2.0, "binding_energy_eV": {"r²SCAN": 1020.62, "RPBE": 1020.67, "PBEsol": 1020.64}, "shifts": [{"from": "free ZnEt2's Zn bonded to 2 C", "eV": {"r²SCAN": -2.01, "RPBE": -2.08, "PBEsol": -1.89}, "initial-state_part_in_r²SCAN_eV": 0.93, "final-state_part_in_r²SCAN_eV": -2.94}], "in_r²SCAN": {"bader_charge_without_and_with_the_hole_e": [0.69, 1.12], "species'_gain_of_bader_electrons_with_the_hole": 0.63, "correction_for_the_hole's_images_already_included_eV": -0.01}}, {"line": "C 1s", "atom": "C2", "which_is": "C in C2H5, bonded to 2 H and C, and to Pt of the surface", "atoms_like_it_with_itself": 1, "bond_lengths_ang": {"H": [1.09, 1.09], "C": [1.51], "surface Pt": [2.07]}, "height_over_the_clean_face's_outermost_heavy_atom_ang": 2.3, "binding_energy_eV": {"r²SCAN": 283.13, "RPBE": 283.2, "PBEsol": 283.23}, "shifts": [{"from": "free ZnEt2's C bonded to 2 H, C and Zn", "eV": {"r²SCAN": -0.54, "RPBE": -0.7, "PBEsol": -0.55}, "initial-state_part_in_r²SCAN_eV": 2.19, "final-state_part_in_r²SCAN_eV": -2.73}], "in_r²SCAN": {"bader_charge_without_and_with_the_hole_e": [-0.07, -1.02], "species'_gain_of_bader_electrons_with_the_hole": 0.8, "correction_for_the_hole's_images_already_included_eV": -0.01}}, {"line": "C 1s", "atom": "C3", "which_is": "C in C2H5Zn, bonded to 2 H, C and Zn", "atoms_like_it_with_itself": 1, "bond_lengths_ang": {"H": [1.09, 1.09], "C": [1.52], "Zn": [1.95]}, "height_over_the_clean_face's_outermost_heavy_atom_ang": 3.9, "binding_energy_eV": {"r²SCAN": 282.68, "RPBE": 282.83, "PBEsol": 282.85}, "shifts": [{"from": "free ZnEt2's C bonded to 2 H, C and Zn", "eV": {"r²SCAN": -0.99, "RPBE": -1.07, "PBEsol": -0.93}, "initial-state_part_in_r²SCAN_eV": 1.26, "final-state_part_in_r²SCAN_eV": -2.25}], "in_r²SCAN": {"bader_charge_without_and_with_the_hole_e": [-0.25, -1.11], "species'_gain_of_bader_electrons_with_the_hole": 0.59, "correction_for_the_hole's_images_already_included_eV": -0.14}}, {"line": "C 1s", "atom": "C4", "which_is": "C in C2H5, bonded to 3 H and C", "atoms_like_it_with_itself": 1, "bond_lengths_ang": {"H": [1.09, 1.09, 1.1], "C": [1.51]}, "height_over_the_clean_face's_outermost_heavy_atom_ang": 3.0, "binding_energy_eV": {"r²SCAN": 283.5, "RPBE": 283.58, "PBEsol": 283.48}, "shifts": [{"from": "free ZnEt2's C bonded to 3 H and C", "eV": {"r²SCAN": -1.08, "RPBE": -1.22, "PBEsol": -1.09}, "initial-state_part_in_r²SCAN_eV": 1.1, "final-state_part_in_r²SCAN_eV": -2.18}], "in_r²SCAN": {"bader_charge_without_and_with_the_hole_e": [-0.04, -1.13], "species'_gain_of_bader_electrons_with_the_hole": 0.5, "correction_for_the_hole's_images_already_included_eV": -0.06}}, {"line": "C 1s", "atom": "C5", "which_is": "C in C2H5Zn, bonded to 3 H and C", "atoms_like_it_with_itself": 1, "bond_lengths_ang": {"H": [1.09, 1.09, 1.1], "C": [1.52]}, "height_over_the_clean_face's_outermost_heavy_atom_ang": 3.9, "binding_energy_eV": {"r²SCAN": 283.66, "RPBE": 283.78, "PBEsol": 283.67}, "shifts": [{"from": "free ZnEt2's C bonded to 3 H and C", "eV": {"r²SCAN": -0.92, "RPBE": -1.01, "PBEsol": -0.9}, "initial-state_part_in_r²SCAN_eV": 0.91, "final-state_part_in_r²SCAN_eV": -1.83}], "in_r²SCAN": {"bader_charge_without_and_with_the_hole_e": [0.0, -1.08], "species'_gain_of_bader_electrons_with_the_hole": 0.48, "correction_for_the_hole's_images_already_included_eV": -0.17}}, {"line": "Pt 4f7/2", "atom": "Pt6", "which_is": "surface Pt bonded to 9 Pt, and to Zn of the species", "atoms_like_it_with_itself": 3, "bond_lengths_ang": {"Pt": "2.75 to 2.83", "species Zn": [2.58]}, "height_over_the_clean_face's_outermost_heavy_atom_ang": 0.0, "binding_energy_eV": {"r²SCAN": 70.89, "RPBE": 70.86, "PBEsol": 70.85}, "shifts": [{"from": "the substrate's own line", "eV": {"r²SCAN": -0.17, "RPBE": -0.2, "PBEsol": -0.21}, "initial-state_part_in_r²SCAN_eV": -0.39, "final-state_part_in_r²SCAN_eV": 0.22}], "in_r²SCAN": {"bader_charge_without_and_with_the_hole_e": [-0.15, -0.08], "correction_for_the_hole's_images_already_included_eV": 0.0}}, {"line": "Pt 4f7/2", "atom": "Pt7", "which_is": "surface Pt bonded to 9 Pt, and to C of the species", "atoms_like_it_with_itself": 1, "bond_lengths_ang": {"Pt": "2.78 to 2.93", "species C": [2.07]}, "height_over_the_clean_face's_outermost_heavy_atom_ang": 0.2, "binding_energy_eV": {"r²SCAN": 71.5, "RPBE": 71.43, "PBEsol": 71.39}, "shifts": [{"from": "the substrate's own line", "eV": {"r²SCAN": 0.44, "RPBE": 0.36, "PBEsol": 0.33}, "initial-state_part_in_r²SCAN_eV": -0.03, "final-state_part_in_r²SCAN_eV": 0.47}], "in_r²SCAN": {"bader_charge_without_and_with_the_hole_e": [0.06, 0.08], "correction_for_the_hole's_images_already_included_eV": 0.0}}], "agreement_of_the_functionals": {"shifts_whose_sign_they_agree_on": 7, "shifts_whose_sign_they_disagree_on": 0, "their_mean_span": "0.13 eV, or 14% of the shifts' mean size"}, "clean_face's_top_atoms'_binding_energies_in_r²SCAN_eV": ["Pt bonded to 9 Pt, 0.0 Å deep: 70.72", "Pt bonded to 12 Pt, 2.3 Å deep: 71.01"], "structure": {"about": "In Å, with z along the outward normal. The atoms with lines are numbered, and the rest of the species and the slab's nearest atoms follow.", "cell_ang": [[11.102, 0.0, 0.0], [-5.551, 9.615, 0.0], [0.0, 0.0, 22.0]], "atoms": ["Zn1 0.00 0.00 0.00", "C2 1.47 5.58 0.27", "C3 -0.08 0.64 1.85", "C4 0.15 5.86 0.94", "C5 -0.26 2.15 1.85", "Pt6 -1.41 0.81 -2.00", "Pt7 1.40 5.61 -1.80", "H -0.29 2.55 2.87", "H 0.56 2.65 1.33", "H -1.18 2.45 1.35", "H -0.91 0.13 2.34", "H 0.85 0.33 2.34", "H -0.24 6.85 0.70", "H -0.61 5.12 0.68", "H 0.29 5.81 2.03", "H 1.86 4.59 0.51", "H 2.23 6.33 0.52", "Pt 0.01 -1.62 -1.95", "Pt 1.42 0.81 -1.99", "Pt -4.16 0.80 -2.02", "Pt -2.77 3.20 -2.02", "Pt -2.78 -1.60 -2.01", "Pt 0.00 3.21 -2.01", "Pt -2.77 1.60 -4.30", "Pt 4.18 5.61 -2.02", "Pt 2.79 3.20 -2.02", "Pt 0.00 8.02 -2.02", "Pt -1.38 -0.81 -4.29", "Pt -1.39 5.61 -2.03", "Pt 0.01 1.60 -4.29", "Pt 2.77 6.40 -4.26", "Pt 0.03 6.39 -4.26", "Pt 1.39 4.02 -4.26"]}, "run_times": ["the ground state of a slab in VASP, in PBEsol and then RPBE and then r²SCAN (79 atoms): 2,372 s on 16 vCPUs (AMD EPYC).", "a core hole of a slab in VASP, in PBEsol and then RPBE and then r²SCAN, 7 runs (79 atoms): 1,936 to 3,089 s each on 16 vCPUs (AMD EPYC, Intel Xeon)."]}